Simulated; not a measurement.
{"formula": "Zr2TeSe2", "space_group": "C2/c", "property": "Bader charges", "method": {"name": "r²SCAN, with Bader's analysis of the density", "program": "our DFT code", "known_error": "In our tests on over 100 crystals, our DFT code's and VASP's mean charges of an element differed by 0.01 e in the median, and by about 0.3 e at most, in perchlorates, where our DFT code's match a calculation with all the electrons."}, "notes": ["A Bader charge is not an oxidation state: in a salt it's usually smaller, and in an alloy it also counts how the atoms share the space.", "Our own script averages the atoms' charges, and gives any maximum of the density on a bond between two like atoms of a non-metal or metalloid to those atoms.", "Electrons between the atoms, as in an electride, count as an atom's unless the density has a maximum there.", "The values leave out spin–orbit coupling."], "values": {"mean_charges_e": {"Zr": 1.75, "Te": -1.03, "Se": -1.24}, "mean_basin_volumes_Å3": {"Zr": 14.8, "Te": 36.0, "Se": 29.3}}, "structure": {"cell": {"a": 6.787, "b": 11.606, "c": 6.767, "beta": 111.28}, "sites": [["Zr", "8f", 0.2282, 0.0856, 0.5018], ["Te", "4e", 0, 0.5989, 0.25], ["Se", "4e", 0, 0.2537, 0.25], ["Se", "4e", 0, 0.9096, 0.25]], "relaxed_in": "r²SCAN", "starting_structure": "a calculated one from the Alexandria database"}, "ground_state": {"method": "r²SCAN", "program": "our DFT code", "energy_above_hull_meV_per_atom": 86, "magnetic_order": "none"}, "run_times": {"this_property": ["Our DFT code, r²SCAN single point with Bader charges (10 atoms, 360 k-points): 10 s on 16 vCPUs (AMD EPYC)."]}}